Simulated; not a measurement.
{"formula": "Li2NiBr4", "space_group": "Cmmm", "property": "magnetic ordering temperature, exchange couplings and magnons", "method": {"name": "r²SCAN+U (U = 2.4 eV on Ni) fit to collinear orders' energies, with a classical Monte Carlo", "program": "The DFT code and UppASD 6.0.2", "known_error": "On oxides and fluorides with a U it was mostly too low, and came within a quarter of the measured ordering temperature for 7 of 9 in our first test but only 1 of 11 in a second, where it gave 0.1 to 2 times the measured one, and it was far too high for a ferromagnetic iodide."}, "notes": ["The couplings are from the energies of collinear orders, with the relaxed crystal held. 12 runs were made, in cells of up to 28 atoms. The k-meshes have 18 to 36 points.", "The Curie–Weiss temperature is much rougher than an ordering temperature, and can have the wrong sign where couplings compete.", "With the same couplings, quantum spins S would have mean-field and Curie–Weiss temperatures (S + 1)/S times as large as these classical ones.", "With a U the couplings and magnons may still be too strong. Classical spins order too low, which can hide that in the temperature.", "The remaining notes are on the crystal's structure and ground state.", "In our tests on five chlorides and bromides, the gap in r²SCAN with a U was up to 1.5 eV too narrow.", "r²SCAN+U can choose the wrong magnetic order, or give one to a crystal that really has none."], "caution": "Some of these results are doubtful; see the notes after them.", "structure": {"cell": {"a": 7.742, "b": 10.854, "c": 3.767}, "sites": [["Li", "4e", 0.25, 0.25, 0], ["Ni", "2c", 0.5, 0, 0.5], ["Br", "4g", 0.2707, 0, 0], ["Br", "4j", 0, 0.2622, 0.5]], "relaxed_in": "r²SCAN+U (U = 2.4 eV on Ni)", "starting_structure": "a calculated one, made by putting other elements into a structure from the Materials Project or the Crystallography Open Database and relaxing it with the learned potential PET-OMat"}, "values": {"neel_temperature_K": null}, "ground_state": {"method": "r²SCAN+U", "program": "dft", "energy_above_hull_meV_per_atom": 9, "magnetic_order": "antiferromagnetic"}, "notes_on_the_results": {"notes": ["The fit is too poor for any of the figures below to be given as a value. Such a misfit comes from couplings of more than two spins, from orbitals that are filled differently in different orders, or from longer couplings than could be fitted.", "They are fitted to E = −Σ J e·e over pairs of unit vectors, so a positive J favours parallel spins. There are 3 couplings, out to 7.5 Å, which take in those of longer bonds. Of the couplings, 2 are too small to tell from none, and taken as none. The fit misses the energies by 1.7 meV per spin, where those energies span 6.5 meV per spin. The spins are Ni 2.0 μB, by the orders' net moments.", "The chief couplings in meV, each with the first atom's number of such neighbours: Ni–Ni +1.76 (2 at 3.77 Å).", "All of one atom's couplings add up to: Ni +3.52 meV.", "In the model this order is stable against every small turn, so no spiral, canting or other order lies lower.", "In a classical Monte Carlo (UppASD) it orders at 0.29 K, against 14 K in mean field. Its couplings of over a twentieth of the strongest join the spins only into chains. The Monte Carlo's figure then rests on what little holds the order together, and on the shape of the sample that was simulated, so it isn't given as a value. Whether and where the real crystal orders would also depend on quantum fluctuations and on the anisotropy, which is left out. The Curie–Weiss temperature is +14 K for these classical spins.", "Magnons, by UppASD's linear spin-wave theory without anisotropy: their band is 7.0 meV wide, and a softer mode lies below the long waves, so no speed is given for them."]}, "run_times": {"this_property": ["r²SCAN+U single point, 10 runs (spin-polarised): from 15 s (14 atoms, 3×3×3 k-mesh) to 46 s (28 atoms, 18 k-points) on 4 vCPUs (Intel Xeon), summing to 3.8 min.", "r²SCAN+U single point, 2 runs (28 atoms, 3×3×3 k-mesh, spin-polarised): 11 to 12 s each on 16 vCPUs (Intel Xeon).", "UppASD, classical Heisenberg Monte Carlo temperature scan with the model's ground state and spin waves (2 spins and 2 couplings per cell, supercells of some thousands of spins): 37 s on 16 vCPUs (AMD EPYC).", "Together these used 31 vCPU-minutes."]}}